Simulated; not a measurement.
{"formula": "HgSn2Bi2", "space_group": "C2/m", "property": "optical response and colour of a metal", "method": {"name": "r²SCAN+rVV10", "program": "dft", "known_error": "In our tests on 21 metals, its reflectance near 633 nm missed the measured one by 4 percentage points in the median, but by 19 to 28 in copper, TiN and AuAl₂, and in an earlier test by 38 in VN."}, "notes": ["The spectrum is that of independent particles, without local fields or spin–orbit coupling. The free electrons' damping isn't calculated, but taken as 0.1 eV. The transitions between bands are smeared by 0.1 eV, and their lifetimes, which would smooth peaks and dips, are left out.", "A reflectance is a flat surface's at normal incidence, and the colour is that of its mirror reflection in daylight. They and ε are means over polarisations. The film is free-standing and has that mean ε, and the sunlight is AM1.5G. The sphere is far smaller than the wavelength, and a value for a range is a mean over photon energy.", "The lowest plasmon is taken as the first energy at which ε₁ rises through zero with an ε₂ under 2, or under 5 if that zero is sharp. The strongest peak of energy loss can lie far higher. Over 8 eV ε₁ often grazes zero, so the plasmon can be many eV wide, and another zero could have counted. Its energy hasn't been tested against measurement."], "structure": {"cell": {"a": 12.096, "b": 5.319, "c": 4.7, "beta": 108.07}, "sites": [["Hg", "2a", 0, 0, 0], ["Sn", "4i", 0.4099, 0, 0.1822], ["Bi", "4i", 0.1963, 0, 0.6193]], "relaxed_in": "r²SCAN+rVV10", "starting_structure": "a calculated one from the Alexandria database"}, "values": {"unscreened_plasma_energy_of_free_electrons_eV": 7.63, "least_unscreened_plasma_energy_over_polarisations_eV": 7.12, "polarisation_of_plasmon_and_onset": "in the direction in which the crystal conducts best", "lowest_plasmon_eV": 12.97, "interband_onset_eV": null, "reflectance_percent": {"450 nm": 79, "550 nm": 81, "633 nm": 83, "650 nm": 83}, "permittivity_at_633_nm": {"ε1": -32, "ε2": 21}, "interband_ε2": {"0.5 eV": 98, "0.75 eV": 66, "1 eV": 67, "1.25 eV": 57, "1.5 eV": 40, "2 eV": 19, "3 eV": 9.5, "5 eV": 2.5}, "plasmonic_quality_−ε1/ε2_at_633_nm": 1.5, "colour_CIELAB": {"L*": 92, "a*": 0, "b*": 2, "C*": 2}, "sunlight_absorbed_by_an_opaque_piece_percent": 18, "daylight_through_a_10_nm_film_percent": 16, "width_of_hyperbolic_range_eV": 0.0, "absorption_of_a_small_sphere_in_water_um2_per_um3": {"400 to 700 nm": 8.1, "700 to 1350 nm": 1.7}, "mean_interband_ε2_from_800_to_2500_nm": 63}, "ground_state": {"method": "r²SCAN+rVV10", "program": "dft", "energy_above_hull_meV_per_atom": 85, "magnetic_order": "none"}, "notes_on_the_results": {"notes": ["The free electrons' plasma energy is 7.63 eV (8.4 along b, 7.3 nearly perpendicular to the bc plane and 7.1 at 3° from c). The plasmon is given for light polarised in the direction in which the crystal conducts best. With the transitions between bands, the lowest plasmon lies at 12.97 eV, where that polarisation's ε₁ rises through zero and ε₂, with the free electrons' part, is 0.46.", "Up to 8 eV, the mean ε₂ of the transitions between bands has a local peak of 3.8 at 5.8 eV. For light polarised in the direction in which the crystal conducts best, the ε₂ of the transitions between bands is already over 1 at 0.3 eV, the lowest energy that is looked at, so no onset is given. A clear window, in which it stays under 1 just above the plasmon, is looked for only where the plasmon lies under 5 eV.", "At 633 nm, depending on the polarisation, the reflectance runs from 79 to 85%, a contrast of 7 points by the unrounded values.", "The absorption of a small sphere of it in water has no strong, clear peak between 0.5 and 5 eV, but rises to 189 μm² per μm³ by 5 eV. The sphere's plasmon needs ε₁ near −3.5 and a small ε₂.", "The remaining notes are on the crystal's structure and ground state.", "The crystal's relaxation began in space group P-1 with 5 atoms in the primitive cell, and ended within 0.03 Å of the higher symmetry of space group C2/m."]}, "run_times": {"this_property": ["r²SCAN+rVV10 single point with independent-particle optics (5 atoms, 432 k-points, 81 bands, k·p interpolation between the k-points): 45 s on 16 vCPUs (AMD EPYC)."]}}